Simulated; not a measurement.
{"formula": "BaNiZn", "space_group": "P4/nmm", "property": "relaxed structure and formation energy", "method": {"name": "r²SCAN+rVV10", "program": "dft", "known_error": "On layered crystals in our tests, it missed measured formation enthalpies by 0.08 eV per atom and volumes by 1.9% on average. Its competing phases and elements may have used any of our builds. Put on one zero, their energies agreed within 0.13 meV per atom in nine of ten, but about one magnetic run in fifty ended in another state."}, "notes": ["A learned potential took the relaxation's first steps, and DFT finished it. No distortion of lower symmetry was looked for, except any that an order of spins or orbitals brings, so the crystal may be unstable against one.", "The hull is built from a list of measured and predicted phases of these elements, in the same method. Most of those were relaxed by a learned potential and then loosely by DFT, which in a few left the potential's cell as it was.", "In our tests the cohesive energies of 22 transition metals missed by 0.4 eV per atom on average, and a compound carries its elements' errors in proportion.", "The states at the Fermi level are averaged over about 0.1 eV.", "The formation energy is relative to bcc Ba, ferromagnetic fcc Ni and hcp Zn.", "Our list of phases has no other structure of this formula, so none was compared."], "caution": "Some of these results are doubtful; see the notes after them.", "values": {"formation_energy_eV_per_atom": -0.074, "energy_above_hull_meV_per_atom": 99, "cohesive_energy_eV_per_atom": 3.01, "band_gap_eV": 0.0, "states_at_fermi_level_per_eV_per_atom": 0.7, "unenhanced_sommerfeld_coefficient_mJ_per_K2_per_mol_of_atoms": 1.65, "density_g_per_cm3": 5.54, "volume_Å3_per_atom": 26.11, "magnetic_order": "antiferromagnetic", "kind_of_order_is_decided_in_this_method": false, "net_moment_μB_per_formula_unit": 0.0, "dimensions_of_bonding": 2, "is_polar": false, "nearest_neighbours_Å": {"Ni–Zn": 2.43, "Ba–Ni": 3.22}, "neighbours": {"Ba": "4 Ni at 3.22 Å and 5 Zn (1 at 3.35 and 4 at 3.39 Å)", "Ni": "4 Zn at 2.43 Å, 4 Ni at 3.12 Å and 4 Ba at 3.22 Å", "Zn": "4 Ni at 2.43 Å and 5 Ba (1 at 3.35 and 4 at 3.39 Å)"}, "shortest_distances_of_other_pairs_Å": {"Zn–Zn": 3.72}, "lowest_mixture_of_other_formulas": [{"formula": "NiZn", "space_group": "P4/mmm", "share_of_atoms": 0.667, "formation_energy_eV_per_atom": -0.259, "structure_is_from": "the Materials Project"}, {"formula": "Ba", "share_of_atoms": 0.333}], "energy_above_that_mixture_meV_per_atom": 99}, "structure": {"origin_choice": 2, "cell": {"a": 4.415, "c": 8.036}, "sites": [["Ba", "2c", 0.25, 0.25, 0.2913], ["Ni", "2a", 0.75, 0.25, 0], ["Zn", "2c", 0.25, 0.25, 0.8742]], "relaxed_in": "r²SCAN+rVV10", "before_relaxation": {"source": "a calculated one from the Alexandria database", "space_group": "P4/nmm", "origin_choice": 2, "cell": {"a": 4.532, "c": 8.122}, "sites": [["Ba", "2c", 0.25, 0.25, 0.2882], ["Ni", "2a", 0.75, 0.25, 0], ["Zn", "2c", 0.25, 0.25, 0.8789]]}}, "notes_on_the_results": {"notes": ["The strongest bonds, judged by their lengths, form layers, and the shortest contact between those is Ba–Ba at 4.58 Å.", "The magnetic order is undecided, since the lowest states are too close to rank with confidence. DFT often gives a metal weak moments that the real one lacks, so this one's may not be real.", "The Ba–Ba contact of 4.58 Å isn't counted as a bond, but is at most 5% longer than the bonds in Ba metal, so the crystal's bonding may well be three-dimensional after all."]}, "run_times": {"relaxation_and_ground_state": ["The learned potential PET-OMat, first guess at the structure, which DFT may not use (6 atoms): 12 s on 4 vCPUs (AMD EPYC).", "r²SCAN+rVV10 single point, 13 runs: from 11 s (6 atoms, 192 k-points, light settings) to 73 s (6 atoms, 192 k-points, spin-polarised, light settings) on 4 vCPUs (Intel Xeon), summing to 6.7 min.", "r²SCAN+rVV10 single point, 5 runs (12 atoms, spin-polarised): from 13 s (96 k-points, light settings) to 30 s (288 k-points) on 16 vCPUs (Intel Xeon), summing to 99 s.", "r²SCAN+rVV10 relaxation, 4 runs (6 atoms): from 14 s (576 k-points, 6 steps) to 41 s (576 k-points, spin-polarised, 8 steps) on 16 vCPUs, summing to 95 s.", "r²SCAN+rVV10 single point with band energies (12 atoms, 288 k-points, bands at 100 k-points, spin-polarised): 64 s on 16 vCPUs (Intel Xeon).", "Together these used 96 vCPU-minutes."]}}